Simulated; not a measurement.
{"formula": "MgBeSe2", "space_group": "Cm", "property": "dielectric response", "method": {"name": "r²SCAN perturbation theory, at 0 K", "program": "dft", "known_error": "In our tests against measurements, in r²SCAN, electronic permittivities of main-group and closed-shell compounds were typically 4% too high (65 crystals), and static ones under 20 were 4% off (85, mostly measured at room temperature)."}, "notes": ["The indices and the reflectance, at normal incidence, hold well below the gap and above the vibrations, and the polarisability is by Clausius and Mossotti's relation. A single permittivity is a mean over directions, and the single index and the reflectance follow from the mean electronic permittivity. The principal indices are listed lowest first, and the birefringence is their spread.", "Tensors have x along a and y in the plane of a and b, and a Born tensor is that of the atom at its site's listed position, with a row for each direction of the field. An element's sites are numbered in the structure's order.", "The listed frequencies are harmonic, at Γ and transverse, with each degenerate set given once. Stability away from Γ wasn't calculated.", "The static permittivity is for a cell that keeps its shape, so it leaves out any part from a piezoelectric strain.", "The remaining notes are on the crystal's structure and ground state.", "The gap in r²SCAN is typically 20 to 30% too narrow, by our tests."], "caution": "Some of these results are doubtful; see the notes after them.", "structure": {"cell": {"a": 12.912, "b": 3.875, "c": 6.926, "beta": 99.02}, "sites": [["Mg", "2a", 0, 0, 0], ["Mg", "2a", 0.241, 0, 0.7266], ["Be", "2a", 0.4894, 0, 0.4793], ["Be", "2a", 0.748, 0, 0.2476], ["Se", "2a", 0.2002, 0, 0.0782], ["Se", "2a", 0.4404, 0, 0.7742], ["Se", "2a", 0.6658, 0, 0.5121], ["Se", "2a", 0.9247, 0, 0.323]], "relaxed_in": "r²SCAN", "starting_structure": "a calculated one from the Alexandria database"}, "values": {"static_permittivity": 7.66, "electronic_permittivity": 4.94, "ionic_permittivity": 2.72, "refractive_index": 2.22, "principal_refractive_indices": [2.216, 2.222, 2.227], "birefringence": 0.012, "reflectance_below_the_gap": 0.144, "electronic_polarisability_Å3_per_formula_unit": 11.6, "static_permittivity_tensor": [[7.45, 0, -0.12], [0, 8.14, 0], [-0.12, 0, 7.38]], "electronic_permittivity_tensor": [[4.91, 0, -0.01], [0, 4.96, 0], [-0.01, 0, 4.93]], "born_charges_e": [{"site": "Mg1", "mean": 1.92, "tensor": [[1.87, 0, 0], [0, 1.78, 0], [0.1, 0, 2.11]]}, {"site": "Mg2", "mean": 1.93, "tensor": [[1.93, 0, 0.11], [0, 1.75, 0], [0.04, 0, 2.12]]}, {"site": "Be1", "mean": 1.77, "tensor": [[1.79, 0, -0.02], [0, 1.9, 0], [-0.12, 0, 1.63]]}, {"site": "Be2", "mean": 1.76, "tensor": [[1.78, 0, -0.14], [0, 1.96, 0], [-0.08, 0, 1.53]]}, {"site": "Se1", "mean": -1.88, "tensor": [[-1.59, 0, -0.04], [0, -2.2, 0], [-0.11, 0, -1.83]]}, {"site": "Se2", "mean": -1.88, "tensor": [[-1.8, 0, 0.09], [0, -1.63, 0], [0.11, 0, -2.21]]}, {"site": "Se3", "mean": -1.82, "tensor": [[-2.13, 0, 0.09], [0, -1.53, 0], [0.16, 0, -1.81]]}, {"site": "Se4", "mean": -1.8, "tensor": [[-1.83, 0, -0.09], [0, -2.02, 0], [-0.1, 0, -1.54]]}], "infrared_active_frequencies_cm-1": [64, 77, 97, 111, 125, 133, 180, 183, 197, 278, 279, 280, 291, 312, 317, 367, 382, 435, 472, 488, 501], "permittivity_that_each_adds": [0.0, 0.0, 0.1, 0.01, 0.01, 0.03, 0.02, 0.0, 0.01, 0.35, 0.11, 0.16, 0.03, 0.56, 0.02, 0.1, 0.58, 0.35, 0.18, 0.07, 0.03], "other_optical_frequencies_cm-1": [], "highest_polar_longitudinal_frequency_cm-1": 521}, "ground_state": {"method": "r²SCAN", "program": "dft", "energy_above_hull_meV_per_atom": 60, "magnetic_order": "none"}, "notes_on_the_results": {"notes": ["The k-mesh may be coarse for the vibrations. It wasn't refined further, since a small error in their forces would change the static permittivity by under 4%.", "Of the 2.72 that the ions add to the mean permittivity, 0.58 comes from the vibration at 382 cm⁻¹ (kinetic energy 91% Be), 0.56 from that at 312 cm⁻¹ (82% Mg and 18% Se) and 0.35 from that at 435 cm⁻¹ (91% Be). The lowest vibration that adds 0.1 or more is at 278 cm⁻¹ (75% Mg and 24% Se), and adds 0.35. The polar vibrations' mean frequency, weighted by what each adds and taken over inverse squares, is 274 cm⁻¹.", "The lowest optical vibration's kinetic energy is 78% Se and 22% Mg, and the highest one's 97% Be."]}, "run_times": {"this_property": ["r²SCAN DFPT Γ-point phonons, permittivity and Born charges with their ground state (8 atoms, 60 k-points, further k-points of its own for the field's response): 20 s on 16 vCPUs (AMD EPYC)."]}}